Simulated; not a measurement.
{"property": "binding energies and charge levels of a defect pair", "host": "bulk 2H-WS₂", "formula": "WS2", "space_group": "P6_3/mmc", "defect": "Cl on a site of S next to Ta on a site of W", "symbol": "Cl_S–Ta_W", "method": "The defects' values and the gaps are calculated by DFT, and not measured. The main ones are the hybrid HSE06's, with r²SCAN's beside them where those were obtained. The program is the DFT code, a plane-wave PAW code, at 420 eV, with one mean-value k-point in each supercell. In every functional the cell is held at the measured lattice, and the host's sites and the distances between them are r²SCAN's. At each charge r²SCAN relaxed many starts in the small cell (sites, bonds made or broken, spins and random moves), and the best of those in the main cell. HSE06 then relaxed the best few at the charges that might be stable, with further starts where a carrier might settle on one atom. Charged cells have Kumagai and Oba's correction (Phys. Rev. B 89, 195205), by our own code, with the static permittivity. Band edges are the perfect crystal's in the same functional, a hybrid's from a coarse mesh plus r²SCAN's change to a fine one, and they aren't shifted to the measured gap. As a check of the size, r²SCAN's lowest structures were relaxed again in the large cell. There is no spin–orbit coupling, dispersion term or vibrational energy. Each run's spin is collinear and fixed. Open shells with no net spin were tried only on dangling bonds in a covalent crystal, or where some moments had turned over by themselves. Holes on separate anions were mostly tried only with parallel spins, so their net spin is undecided.", "known_error": "Against 60 measured levels of pairs, most of them in Si and none a deep one in an oxide, this method's HSE06 missed by 0.09 eV on average and by at most 0.42, so close levels or spins may be in the wrong order, and 14 of the 60 came out metastable or at or beyond a band's edge. Against 18 measured binding energies HSE06 missed by 0.21 eV on average and by at most 0.74, nearly always binding too strongly. Other functionals' values weren't checked against measurements. Levels in wide-gap oxides and nitrides are probably less sure, since they move with the share of exact exchange. The large cell moved about 95% of r²SCAN's levels and bindings by 0.09 eV or less, though it tends to move a layered host's further. Searching 61 defects again, with three times the random moves, found a lower state in HSE06 for 5 of them, by 0.2 to 0.5 eV, and at 7 of 183 stable charges.", "definitions": "The two parts are nearest neighbours of their kinds of site, and an interstitial lies beside its partner or on an atom beside it. A binding energy is the separate parts' energy less the pair's, so it's positive where they attract. At a fixed charge the parts share it in the cheapest way that their counted states allow, which may leave a hole (h⁺) or an electron (e⁻) to the crystal. At a given Fermi level each has its own stable charge, and electrons come and go at that level. A neutral defect is the lowest of its neutral state and its charged ones with their carriers given to the crystal, at the band's edge or self-trapped. Each charge has the lowest sites, shape and spin that were found for it, so a level may join states on unlike sites. Levels are thermodynamic. Stable charges, structures and unlabelled values are HSE06's. A level at or just beyond an edge is of a localised state, and may lie inside the real gap, above all where HSE06's is too narrow. Another functional's values are for the same charges, from its own valence band, and may lie outside its own gap. They're left out where no such state was obtained in it, or its lowest isn't counted. A state isn't counted if a carrier has over 30% of its weight spread on the far half of the atoms, so shallow, hydrogen-like levels are missing, and such a donor or acceptor shows as charged across the gap. Nor is one in which the host breaks down at an extreme charge, by joining its anions with more holes than the parts bring or by further atoms leaving their sites, though most that have a milder charge's shape do count, as do most pairs with v_O at +2. Such states weren't searched in full. A state's energy is its cell's less the perfect cell's, with its electrons exchanged at the valence band's top and no reservoir for its atoms. Its nearest atoms are in Å from its middle. An atom's moment is the spin in its share of the cell, which can be a neighbour's dangling bond's. A small v is a vacancy.", "notes_with_values_in_HSE06_unless_they_name_another_method": ["Some of these results are doubtful; see the notes after them."], "band_gap_eV": {"HSE06": 1.51, "r2SCAN": 1.09}, "binding_energies": {"at_fixed_charge": [{"reaction": "Cl_S(+1) + Ta_W(-1) → Cl_S–Ta_W(0)", "binding_eV": {"HSE06": 0.77, "r2SCAN": 0.74, "r2SCAN_in_the_large_cell": 0.69}}], "by_fermi_level_in_HSE06": [{"fermi_level": "the valence band's top", "reaction": "Cl_S(+1) + Ta_W(-1) → Cl_S–Ta_W(0)", "binding_eV": {"HSE06": 0.77}}, {"fermi_level": "mid-gap", "reaction": "Cl_S(+1) + Ta_W(-1) → Cl_S–Ta_W(0)", "binding_eV": {"HSE06": 0.77}}, {"fermi_level": "the conduction band's bottom", "reaction": "Cl_S(0) + Ta_W(-1) → Cl_S–Ta_W(0) + e⁻", "binding_eV": {"HSE06": 0.38}}], "between_neutral_defects_in_HSE06": {"binding_eV": {"HSE06": 1.89}, "with_their_carriers_in_the_crystal": ["Ta_W(-1)"]}, "further_apart_in_r2SCAN": {"charge": 0, "about": "Some pairings beyond nearest neighbours, on the nearest pair's kinds of site, each relaxed once at its spin, with no search. A negative energy means that it's bound more strongly.", "pairings": [{"sites_apart_Å": 3.96, "energy_above_the_nearest_pair_eV": {"r2SCAN": 0.29}}, {"sites_apart_Å": 4.6, "energy_above_the_nearest_pair_eV": {"r2SCAN": 0.53}}, {"sites_apart_Å": 5.06, "energy_above_the_nearest_pair_eV": {"r2SCAN": 0.31}}, {"sites_apart_Å": 5.06, "energy_above_the_nearest_pair_eV": {"r2SCAN": 0.32}}, {"sites_apart_Å": 5.06, "energy_above_the_nearest_pair_eV": {"r2SCAN": 0.33}}]}}, "stable_charges_in_HSE06": [0], "charge_transition_levels": [], "parts_alone": {"Cl_S": {"stable_charges_in_HSE06": [1, 0], "charge_transition_levels": [{"transition": "(+1/0)", "above_valence_band_eV": {"HSE06": 1.12, "r2SCAN": 0.89, "r2SCAN_in_the_large_cell": 0.92}, "below_conduction_band_in_HSE06_eV": 0.39}], "levels_at_or_just_beyond_an_edge_in_HSE06": [{"transition": "(0/-1)", "above_valence_band_eV": {"HSE06": 1.56}, "below_conduction_band_in_HSE06_eV": -0.05}]}, "Ta_W": {"stable_charges_in_HSE06": [-1], "charge_transition_levels": []}}, "states": [{"method": "HSE06", "charge": 0, "stable_for_fermi_levels_eV": [0.0, 1.51], "net_spin_μB": 0, "structure": "One Cl lies on a 3-fold site of S, with 2 W at 2.45 Å, 1 Ta at 2.48 Å and 3 S at 3.14 to 3.16 Å. One Ta lies on a 6-fold site of W, with 5 S at 2.42 to 2.43 Å and 1 Cl at 2.48 Å. Those two atoms are 2.48 Å apart.", "energy_eV": {"HSE06": 274.662}, "of_which_Kumagai_Oba_correction_eV": 0, "nearest_atoms": ["Cl 0.00 -0.94 -0.81", "Ta 0.00 0.94 0.81", "S -1.60 1.84 2.38", "S 1.60 1.84 2.38", "S 0.00 -0.94 2.34", "S -1.61 1.84 -0.76", "S 1.61 1.84 -0.76", "W -1.60 -1.84 0.81", "W 1.60 -1.84 0.81", "W -1.58 3.65 0.81", "S 1.58 -3.65 -0.75", "W 1.58 3.65 0.81", "S -1.59 -3.65 -0.75", "W 3.16 0.90 0.81", "W -3.16 0.90 0.81", "S -3.17 -0.91 -0.75", "S 3.17 -0.91 -0.75"]}], "search": {"charges_tried": [-2, -1, 0, 1, 2], "r2SCAN_relaxations_in_the_small_cell": 213, "r2SCAN_relaxations_in_the_main_cell": 5, "HSE06_relaxations": 1}, "host_crystal": {"lattice": "measured (Schutte et al., Journal of Solid State Chemistry, 1987, doi:10.1016/0022-4596(87)90057-0), with the atoms relaxed in r²SCAN", "primitive_cell_Å": ["3.1530 0.0000 0.0000", "-1.5765 2.7306 0.0000", "0.0000 0.0000 12.3230"], "atoms_Å": ["W 0.0000 1.8204 3.0808", "W 1.5765 0.9102 9.2423", "S 0.0000 1.8204 7.6779", "S 1.5765 0.9102 4.6451", "S 1.5765 0.9102 1.5164", "S 0.0000 1.8204 10.8066"], "static_permittivity_in_r2SCAN_xx_yy_zz": [13.4, 13.4, 5.8], "supercells": {"small": {"atoms": 72, "nearest_image_Å": 10.9}, "main": {"atoms": 120, "nearest_image_Å": 12.6, "matrix": [[0, -4, 0], [1, 0, 1], [-5, -3, 0]], "k_point": [0.23, 0.27, 0.25]}, "large": {"atoms": 240, "nearest_image_Å": 17.6}}}, "notes_on_the_results": {"notes_with_values_in_HSE06_unless_they_name_another_method": ["Ta_W(0) has a state whose carrier is too diffuse for this cell (34% of it is on the far half of the atoms), which isn't counted. As the cell gives it, it would be stable by up to 0.06 eV, so a level near that band may be missing."]}, "run_times": ["search of many r²SCAN relaxations, four at a time, in the small cell, 9 runs (72 atoms): 725 to 1,648 s each on 16 vCPUs (AMD EPYC).", "r²SCAN relaxation, in the main cell, 12 runs: 48 to 117 s each on 8 vCPUs (AMD EPYC).", "HSE06 band edges, in the primitive cell (6 atoms): 13 s on 32 vCPUs (AMD EPYC).", "r²SCAN band edges, in the primitive cell, 2 runs (6 atoms): 6 to 11 s each on 32 vCPUs (AMD EPYC).", "HSE06 relaxation, in the main cell, 2 runs: 6 s each on one H100.", "r²SCAN relaxation, in the large cell, 2 runs: 4 to 5 s each on one H100."]}